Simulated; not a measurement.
{"formula": "Hf2Cu", "space_group": "I4/mmm", "property": "electric field gradients and quadrupole couplings", "method": {"name": "r²SCAN", "program": "dft", "known_error": "In our tests on 74 crystals, 83 quadrupole couplings of various elements lay typically 10% from the measured ones, and within 25% four times in five, though small ones can be far off."}, "notes": ["The gradients are for atoms at rest. Vzz is the tensor's principal value of largest size. A coupling is the size of eQVzz/h, for the isotope's tabulated quadrupole moment Q (Stone, IAEA, INDC(NDS)-0833, 2021).", "Spin–orbit coupling is left out, which can move the gradients at and beside Hf. In our tests it moved some heavy elements' by next to nothing, and Bi's in Bi₂Se₃ by over half."], "caution": "Some of these results are doubtful; see the notes after them.", "structure": {"cell": {"a": 3.159, "c": 11.143}, "sites": [["Hf", "4e", 0, 0, 0.344], ["Cu", "2a", 0, 0, 0]], "relaxed_in": "r²SCAN", "starting_structure": "a measured one from the Crystallography Open Database"}, "values": {"sites": {"Hf": {"Vzz_1e21_V_per_m2": -1.06, "asymmetry": 0.0, "isotope": "177Hf", "quadrupole_coupling_size_MHz": 86.3, "highest_NQR_line_MHz": 18.5}, "Cu": {"Vzz_1e21_V_per_m2": -4.03, "asymmetry": 0.0, "Vzz_axis": "along c", "isotope": "63Cu", "quadrupole_coupling_size_MHz": 21.4, "highest_NQR_line_MHz": 10.7}}}, "ground_state": {"method": "r²SCAN", "program": "dft", "energy_above_hull_meV_per_atom": 0, "magnetic_order": "none"}, "notes_on_the_results": {"notes": ["By Löwdin's projections, Cu's d orbitals hold 9.66 electrons, and dxy + dx²−y² − (dxz + dyz)/2 − dz² is −0.02, with z along the axis of Vzz. These counts move charge from anions to cations, so they compare only between sites with like neighbours, and to about 0.03 electron. A positive imbalance makes Vzz more positive, but uneven p orbitals, which aren't counted, often outweigh it.", "At Hf, a coarser mesh of k-points may change the gradient by up to a quarter, or by 0.04 × 10²¹ V/m² where it is small."]}, "run_times": {"this_property": ["r²SCAN single point with electric field gradients (3 atoms, 19,773 k-points): 16 s on 16 vCPUs (AMD EPYC).", "r²SCAN single point with electric field gradients (3 atoms, 7,776 k-points): 20 s on 4 vCPUs (AMD EPYC).", "r²SCAN single point (3 atoms, 3,888 k-points): 14 s on 4 vCPUs (AMD EPYC).", "Together these used 6.5 vCPU-minutes."]}}